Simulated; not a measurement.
{"formula": "Zn4TeSe3", "space_group": "P-43m", "property": "point defect", "of": {"defect": "Se vacancy"}, "method": {"name": "HSE06 supercell at one k-point, with the atoms relaxed from where r²SCAN+rVV10 left them after a search in PBEsol, and corrected for its size, with r²SCAN+rVV10's changes of energy in a larger supercell of 96 atoms", "program": "VASP 6.6.1, with our DFT code for the band gap and the permittivities, and pydefect 0.10.1 for the correction", "known_error": "Seven anion vacancies' levels were 0.5 eV from measured ones on average; those tests had no larger supercell and no relaxation in the hybrid."}, "notes": ["Charges from +2 to −4 were calculated, in a supercell of 48 atoms whose images lie 10.0 Å apart. There, at one mean-value k-point, away from Γ, VASP relaxed 19 defect structures with PBEsol, and then, with r²SCAN+rVV10, the best at each charge that the defect held. A relaxation stops, often at its first step in the second functional, once it is predicted to gain under 4 meV more in the first or 8 meV in the second, and that gain is counted. One that runs out of steps may have up to 50 meV left. The size correction (after Kumagai and Oba) uses a static permittivity of 9.7.", "The remaining notes are on the crystal's structure and ground state.", "The gap in r²SCAN+rVV10 is typically 20 to 30% too narrow, by our tests.", "With spin–orbit coupling a gap in r²SCAN+rVV10 is usually too narrow, so it needn't be nearer the real one than the gap without."], "caution": "Some of these results are doubtful; see the notes after them.", "values": {"host_band_gap_eV": 2.13, "stable_charges": [2, 0, -2], "transition_levels": [{"charges": "+2/0", "above_valence_band_eV": 1.14, "below_conduction_band_eV": 0.98}, {"charges": "0/-2", "above_valence_band_eV": 1.88, "below_conduction_band_eV": 0.25}]}, "structure": {"cell": {"a": 5.754}, "sites": [["Zn", "4e", 0.2591, 0.2591, 0.2591], ["Te", "1a", 0, 0, 0], ["Se", "3c", 0, 0.5, 0.5]], "relaxed_in": "r²SCAN+rVV10", "starting_structure": "an ordered model of a disordered alloy, made by putting other elements into a structure from the Materials Project or the Crystallography Open Database and relaxing it with the learned potential PET-OMat"}, "ground_state": {"method": "r²SCAN+rVV10", "program": "our DFT code", "energy_above_hull_meV_per_atom": 20, "magnetic_order": "none"}, "notes_on_the_results": {"notes": ["VASP then relaxed the perfect cell and seven of the defect's structures in HSE06, on the same lattice but without dispersion forces. The perfect cell's atoms hardly moved. The valence-band top is the perfect cell's highest level, moved by r²SCAN's step from its k-point to the true top, and the gap of 2.1 eV is HSE06's by our DFT code. These values leave out spin–orbit coupling, which narrows the ground state's gap by 0.17 eV.", "With r²SCAN+rVV10, VASP also relaxed the states that are stable or nearly so in a larger supercell, of 96 atoms whose images lie 14.1 Å apart, and corrected them likewise. That changed their energies by +0.02 eV at +2, +0.03 eV at +1, −0.03 eV at 0, −0.01 eV at −1 and +0.04 eV at −2. HSE06 wasn't run in that cell, and its energies at those charges are given the same changes.", "As the Fermi level rises through the gap, the defect's charge goes from +2 to 0, then −2. (+2/0) lies 1.14 eV above the valence-band top and 0.98 eV below the conduction-band bottom. It takes more than one electron at once (negative U), and there the charge +1 lies 0.49 eV higher. (0/−2) lies 1.88 eV above the valence-band top and 0.25 eV below the conduction-band bottom. It takes more than one electron at once (negative U), and there the charge −1 lies 0.16 eV higher.", "Counting from the valence-band top, the study from r²SCAN+rVV10's energies, in the same gap, has (+2/0) at 1.02 eV; (0/−2) at 1.72 eV.", "At a charge of +2, its 4 nearest Zn (at first 2.46 Å away) move about 0.65 Å outwards. At a charge of 0, its 4 nearest Zn (at first 2.46 Å away) move by up to 0.6 Å outwards and 0.6 Å inwards. At a charge of −2, its 4 nearest Zn (at first 2.46 Å away) move about 0.5 Å inwards.", "The defect's own relaxation in HSE06 gained 0.01 eV at +2, 0.01 eV at +1, 0.01 eV at 0, 0.01 eV at −1, 0.01 eV at −2, 0.01 eV at −3 and 0.01 eV at −4.", "The following capture's numbers are only for information, and aren't settled, since one of its two states isn't counted as stable. At a charge of +1 the defect can capture an electron from the conduction-band bottom, which frees 1.47 eV. The atoms then move, by 19.0 amu^½ Å in mass-weighted distance, and give 1.02 eV to phonons, so the emission peaks at 0.45 eV. Of that relaxation, 0.08 eV is the correction for the cell's size, mostly for the ions' polarisation beyond it. The motion and its forces are only those within the cell. By the forces that set off that motion, the phonons' mean energy is 15 meV, and so the Huang–Rhys factor is 69. That makes the band 0.29 eV wide at half its height in the cold, and 0.55 eV at 300 K. The two states' parabolas cross 0.05 eV up, which is the classical barrier to capture without light. Any error in HSE06's gap passes into these energies. This capture is at the level (+1/0), 0.66 eV above the valence-band top and 1.47 eV below the conduction-band bottom. That isn't among the levels above, since the state at a charge of +1 misses being stable by 0.49 eV where it comes nearest. In that state, with one unpaired electron and 50% of the atoms' spin on two Zn, its 4 nearest Zn (at first 2.46 Å away) move by up to 0.6 Å outwards and 0.2 Å inwards.", "That near the conduction-band bottom, and at so high a charge, (0/−2) may not lie in the gap at all, given the error of the correction for the cell's size."]}, "run_times": {"this_property": ["Our DFT code, r²SCAN single point, 2 runs (8 atoms): 8 s (54 k-points) and 8 s (256 k-points) on 4 vCPUs (AMD EPYC).", "Our DFT code, r²SCAN single point with band energies, 3 runs (8 atoms): from 7 s (54 k-points, bands at 3 k-points) to 10 s (54 k-points, bands at 36 k-points) on 4 vCPUs (AMD EPYC), summing to 25 s.", "Our DFT code, HSE06 single point (8 atoms, 54 k-points): 17 s on 16 vCPUs (AMD EPYC).", "Our DFT code, r²SCAN DFPT Γ-point phonons, permittivity and Born charges with their ground state (8 atoms, 5×5×5 k-mesh, 7×7×7 k-mesh for the density and further k-points of its own for the field's response): 40 s on 16 vCPUs (AMD EPYC).", "pydefect, finite-size charge corrections, 36 runs: 2 to 3 s each on 4 vCPUs, summing to 77 s.", "Its runs, timed or not, include those on the perfect crystal, and the semilocal search for the defect's structures."]}}